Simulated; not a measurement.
{"formula": "SrGeO3", "space_group": "P-1", "property": "point defect", "of": {"defect": "interstitial O"}, "method": {"name": "r²SCAN supercell at one k-point, searched from several starting structures in PBEsol, corrected for its size, and set against HSE06's band edges", "program": "VASP 6.6.1, with our DFT code for the band edges and the permittivity, and pydefect 0.10.1 for the correction"}, "notes": ["Charges from +2 to −2 were calculated, in a supercell of 120 atoms whose images lie 11.7 Å apart. There, at one mean-value k-point, away from Γ, VASP relaxed 17 defect structures with PBEsol, and then, with r²SCAN, the best at each charge that the defect held. A relaxation stops, often at its first step in the second functional, once it is predicted to gain under 4 meV more in the first or 8 meV in the second, and that gain is counted. One that runs out of steps may have up to 50 meV left. The size correction (after Kumagai and Oba) uses a static permittivity of 8.2 to 10.4 by axis.", "The remaining notes are on the crystal's structure and ground state.", "The gap in r²SCAN is typically 20 to 30% too narrow, by our tests."], "caution": "Some of these results are doubtful; see the notes after them.", "structure": {"cell": {"a": 8.664, "b": 9.956, "c": 11.178, "alpha": 73.93, "beta": 89.95, "gamma": 77.87}, "sites": [["Sr", "2i", 0.0681, 0.1484, 0.1562], ["Sr", "2i", 0.1011, 0.1488, 0.5155], ["Sr", "2i", 0.2483, 0.4979, 0.0105], ["Sr", "2i", 0.2486, 0.5023, 0.5087], ["Sr", "2i", 0.4153, 0.8501, 0.3371], ["Sr", "2i", 0.4237, 0.8425, 0.9858], ["Ge", "2i", 0.0032, 0.4952, 0.7507], ["Ge", "2i", 0.1056, 0.7909, 0.2165], ["Ge", "2i", 0.2406, 0.2034, 0.861], ["Ge", "2i", 0.2546, 0.7949, 0.7108], ["Ge", "2i", 0.4, 0.2037, 0.359], ["Ge", "2i", 0.4972, 0.5068, 0.7487], ["O", "2i", 0.0037, 0.5866, 0.86], ["O", "2i", 0.0426, 0.4141, 0.4035], ["O", "2i", 0.0774, 0.8963, 0.635], ["O", "2i", 0.0903, 0.1094, 0.8434], ["O", "2i", 0.1234, 0.6265, 0.178], ["O", "2i", 0.1308, 0.7631, 0.3757], ["O", "2i", 0.1849, 0.3684, 0.7403], ["O", "2i", 0.2308, 0.8965, 0.1409], ["O", "2i", 0.2436, 0.76, 0.8708], ["O", "2i", 0.2507, 0.2393, 0.0035], ["O", "2i", 0.2732, 0.1024, 0.3294], ["O", "2i", 0.3148, 0.6288, 0.6745], ["O", "2i", 0.3675, 0.2398, 0.5009], ["O", "2i", 0.3836, 0.3672, 0.2382], ["O", "2i", 0.4015, 0.8937, 0.6467], ["O", "2i", 0.42, 0.0971, 0.8444], ["O", "2i", 0.4539, 0.5865, 0.3588], ["O", "2i", 0.4949, 0.4154, 0.903]], "relaxed_in": "r²SCAN", "starting_structure": "a measured one from the Crystallography Open Database"}, "values": {"host_band_gap_eV": 5.25, "stable_charges": [1, 0, -2], "transition_levels": [{"charges": "+1/0", "above_valence_band_eV": 1.17, "below_conduction_band_eV": 4.08}, {"charges": "0/-2", "above_valence_band_eV": 2.64, "below_conduction_band_eV": 2.61}], "formation_energy_with_fermi_level_at_valence_band_top_eV": {"+1": 0.97, "0": 2.14, "-1": 5.14, "-2": 7.42}, "formation_energy_with_fermi_level_in_mid_gap_eV": 2.14, "growth_for_these_energies": {"favours_the_defect": "most", "chemical_potentials_from_elements_at_0_K_eV": {"O": -1.1}, "in_equilibrium_with": ["O₂ gas at 1000 K and 1 bar"]}, "opposite_growth": {"chemical_potentials_from_elements_at_0_K_eV": {"O": -3.0}, "in_equilibrium_with": ["elemental Ge", "solid Sr₂GeO₄ from the Materials Project"], "adds_to_formation_energy_eV": 1.9}, "unpaired_electrons": {"+1": 1, "0": 0, "-2": 0}, "capture_of_a_carrier": {"charge_before": -1, "captures": "electron", "zero_phonon_line_eV": 2.97, "relaxation_energy_eV": 1.56, "mean_phonon_energy_meV": 56, "huang_rhys_factor": 27.9, "classical_barrier_to_nonradiative_capture_eV": 0.32, "emission_peak_if_radiative_eV": 1.41, "emission_width_at_300_K_eV": 0.78}}, "ground_state": {"method": "r²SCAN", "program": "our DFT code", "energy_above_hull_meV_per_atom": 0, "magnetic_order": "none"}, "notes_on_the_results": {"notes": ["Aligned by the mean electrostatic potential, HSE06's valence-band top lies 0.80 eV below r²SCAN's, and its conduction-band bottom 0.31 eV above r²SCAN's, whose gap is 4.14 eV with the supercell's settings. Unless it is said below, a deep level stays put while those edges move, so its depth changes by that edge's shift.", "The level (0/−2) takes more than one electron at once (negative U), and there the charge −1 lies 0.36 eV higher.", "At a charge of −2, it has 2 Ge at 1.91 Å and 1 Sr at 2.45 Å, and 2 O atoms have moved 0.8 to 0.9 Å away from it. At a charge of 0, it has 1 O at 1.51 Å, and one O atom has moved 0.7 Å away from it. At a charge of +1, with one unpaired electron and 89% of the atoms' spin on two O, it has 1 O at 1.36 Å.", "From its element at 0 K, whatever else that would form, it costs 1.10 eV less.", "At a charge of −1 the defect can capture an electron from the conduction-band bottom, which frees 2.97 eV. The atoms then move, by 3.8 amu^½ Å in mass-weighted distance, and give 1.56 eV to phonons, so the emission peaks at 1.41 eV. Of that relaxation, 0.37 eV is the correction for the cell's size, mostly for the ions' polarisation beyond it. The motion and its forces are only those within the cell. By the forces that set off that motion, the phonons' mean energy is 56 meV, and so the Huang–Rhys factor is 28. That makes the band 0.70 eV wide at half its height in the cold, and 0.78 eV at 300 K. The two states' parabolas cross 0.32 eV up, which is the classical barrier to capture without light. Any error in HSE06's gap passes into these energies. This capture is at the level (−1/−2), 2.28 eV above the valence-band top and 2.97 eV below the conduction-band bottom. That isn't among the levels above, since the state at a charge of −1 misses being stable by 0.36 eV where it comes nearest. In that state, with one unpaired electron and 83% of the atoms' spin on two O, it has 2 Ge at 1.87 to 2.12 Å and 1 Sr at 2.43 Å, and one O atom has moved 1.0 Å away from it. Stiff modes rule the phonons' mean energy, so the Huang–Rhys factor is a lower bound. The electron is taken from its band's edge, though by this method it first traps itself in this crystal, by 0.40 eV, which would lower the zero-phonon line by as much. In our tests in GaN, this method's emission peaks were 0.15 to 0.9 eV too low.", "These numbers aren't settled, and are only for information. With the Fermi level at the valence-band top, the formation energy came out at 2.97 eV at a charge of +2.", "O₂ is taken as no richer than at 1000 K and 1 bar, and all else is at 0 K. With the Fermi level less than 1.54 eV below the conduction-band bottom its energy is below zero, so it would form until it had pushed the Fermi level back.", "Each charge's spin was chosen at a k-point that splits degenerate levels, and in PBEsol unless another came close there, so a higher one may be the true one. Only its likeliest places were calculated, so a lower one may have been missed. Only the nearest neighbours are listed, so longer bonds may be left out. HSE06 often makes so wide a gap too narrow, by a few tenths of an eV or, in the widest, by over 2 eV, so levels may lie further from one edge or both than is given, and one just inside the true gap may be missed. The edges' error also passes into the formation energies of charged states, and of those with a shallow or localised carrier."], "on_the_method": {"known_error": "This sort of defect wasn't checked systematically, but donors' levels deeper than 0.1 eV were 0.4 eV from measured ones on average, and anion vacancies' 0.6 eV; formation energies were 0.5 eV off for Schottky and Frenkel pairs, nearly all in halides, and a like calculation of neutral oxygen vacancies was 0.8 eV off."}}, "run_times": {"this_property": ["Our DFT code, r²SCAN single point (60 atoms, 12 k-points): 23 s on 4 vCPUs (Intel Xeon 6975P-C).", "Our DFT code, HSE06 single point with band energies (60 atoms, 8 k-points, bands at 1 k-point): 7.6 min on 32 vCPUs (Intel Xeon).", "Our DFT code, r²SCAN single point with band energies (60 atoms, 24 k-points, bands at 4 k-points): 90 s on 4 vCPUs (Intel Xeon 6975P-C).", "Our DFT code, r²SCAN DFPT Γ-point phonons, permittivity and Born charges with their ground state (60 atoms, 12 k-points, further k-points of its own for the field's response): 6.8 min on 16 vCPUs (AMD EPYC).", "pydefect, finite-size charge corrections, 18 runs: 2 to 5 s each on 4 vCPUs, summing to 44 s.", "Its runs, timed or not, include those on the perfect crystal, and any on an element, but not those behind its hull of competing phases."]}}